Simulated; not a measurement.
{"defect": "interstitial O", "stack": "monoclinic HfO₂(010) between TiN(001) electrodes", "series": ["Interstitial O, in a stack of monoclinic HfO₂(010) between TiN(001) electrodes, by its depth", "Interstitial O at the interface, for monoclinic HfO₂ between electrodes, by the electrode", "Interstitials at interface 1, in a stack of monoclinic HfO₂(010) between TiN(001) electrodes, by the element"], "model": "The clean cell has 288 atoms and an area of 107 Å², with sides of 10.6 and 10.7 Å. It repeats the electrode and the oxide with no vacuum, so it's a shorted capacitor with two interfaces, whose outer planes of metal are 21.5 Å apart. The electrode is 5 atomic planes of rock-salt TiN(001). It's strained by +2.5% and −3.0% in the plane, to fit the oxide, which has r²SCAN's lattice. The oxide has its exact formula, with no further oxygen for the electrode. From interface 1 to 2, its planes of 8 cations have 12, 12, 16, 16, 16, 16, 13 and 11 O atoms before, between and after them. The electrode has drawn O outwards, so that the oxide's outer layers are rebuilt and have O vacancies of their own. The learned potential PET-MAD annealed its faces from 2200 K, with springs that kept the electrode whole and the layers from mixing. r²SCAN took the lowest of 3 such stacks, tried 14 local disturbances on it (none of the last round lowered it by over 0.06 eV), and relaxed its atoms and period. It is one model, and a real interface has many structures. ", "method": "Plane-wave PAW DFT, with waves that fade out about a cutoff of 510 eV and end at 561, a shifted 2×2×1 k-mesh and 0.2 eV of Gaussian smearing, extrapolated to none. The meta-GGA r²SCAN relaxed all the atoms. The screened hybrid HSE06, the meta-GGA LAK and the GGA PBEsol are single points on its structures. Each functional's last run had a search for lower electronic states, and a free spin unless a note says otherwise. A hybrid gives the oxide the widest gap of these, and is the least suited to the metal. The learned potential PET-MAD tried it in 14 voids of this region, and relaxed 30 more starts around the best. r²SCAN relaxed 5 of the resulting forms. Before r²SCAN's lowest form was chosen, another learned potential relaxed 64 distortions of the best so far, and r²SCAN relaxed 1 of the new forms that it gave. The lattice is the clean stack's. Every formation energy includes r²SCAN's step to a 4×4×1 mesh, which is +0.03 eV. The oxide's band edges are its bulk's in the same functional, lined up by the potential at its inner atoms. The cell is neutral, so any charge on the defect comes from the electrodes, whose Fermi level sets it. Every value is for this cell's 9.4 × 10¹³ defects per cm², with no correction to a lone defect. Inside the oxide that density favours smaller charges, lowers a positive defect's levels and raises a negative one's. No value has vibrations or temperature.", "known_errors": "Against 10 measured barriers for electrons, in stacks with stoichiometric interfaces, HSE06 was 1.34 eV off on average (42% of their size), mostly too low. That failed our check, as it did no better between like cases than predicting no change. Against 8 measured barriers for electrons, in stacks with oxidised interfaces, HSE06 was 0.80 eV off on average (25% of their size), mostly too low. That failed our check, as it did no better between like cases than predicting no change. A defect's shift of the barrier had the measured sign in 9 of 9 cases in HSE06, as a median over sites, though 7 of those medians were under 0.1 eV. No formation energy or size of a shift was checked. Where this model's barriers differ from a real gate's, a defect inside the oxide can take another charge there, and its energy differs by about its charge times that. In r²SCAN, doubling the cell's area (at one k-point) lowered the formation energies of charged defects inside the oxide by 0.07 to 0.21 eV in HfO₂ (four cases, averaging 3.5% of their mean size) and by 0.4 to 0.5 eV in SiO₂ (three, 23%). It moved two in amorphous Al₂O₃ by −0.1 and +0.7 eV, the second of which had rebuilt the small cell's glass, and two at an interface by up to 0.06 eV. A harder search, from other random starts, agreed within 0.02 eV in 22 of 23 sampled cases, and lowered one O vacancy in a glass by 1.4 eV (23%). Both used only PET-MAD. Further starts from another learned potential lowered 5 of 50 cases by over 0.1 eV, by a median of 0.4 eV (19%) and up to 4.8, and the method says whether this case had those. No search annealed, so a lower form can still be missed, above all in a glass.", "notes": ["In r²SCAN Hf131 has left its site, 2.3 Å from the electrode's outer plane at interface 1, for a place 2.6 Å away and 2.9 Å from the electrode's outer plane at interface 1. O148 also moved by over 1.7 Å. So the values are of the defect together with that rearrangement.", "In r²SCAN the bonding also changed over 5 Å from the defect (O140–Hf158), which is particular to this model, and the bands' shifts include that dipole.", "The clean oxide has filled states of its own in its gap, 0.6 eV under the Fermi level in r²SCAN."], "conventions": "A formation energy exchanges atoms with O₂ molecules. Edges and peaks count from the Fermi level, and the near atoms' places from the defect, with z rising through the oxide from interface 1 to 2. The barrier runs from the Fermi level to the oxide's conduction edge. The bands' shift fades towards a far electrode because the two are shorted. The barrier's shift follows that of the bands back to the nearer interface, and a positive one raises the electrode's effective work function. A peak is one in the density of Kohn–Sham states on the oxide's atoms near the defect, between −5 and +2.8 eV, and isn't a charge transition level. An orbital of both spins that lay wholly on those atoms would count as two states.", "formation_energy_eV": {"HSE06": -5.86, "LAK": -6.54, "r²SCAN": -6.12, "PBEsol": -5.5}, "shift_of_that_barrier_eV": {"LAK": 0.62, "r²SCAN": 0.59, "PBEsol": 0.53}, "agreement_of_the_functionals": {"formation_energy": "the same sign in all, with a spread of 1.04 eV, or 17% of its mean size", "shift_of_the_barrier": "the same sign in all, with a spread of 0.12 eV, or 20% of its mean size"}, "relaxed_structure": {"r²SCAN": {"bonds_angstrom": {"O289": {"Hf131": 2.01, "Ti120": 2.07, "Hf135": 2.1}}, "new_bonds_between_host_atoms_angstrom": {"N109–Hf131": 2.85, "O123–Hf131": 2.26, "O128–Hf131": 2.61, "Hf131–O151": 2.27, "O139–Hf155": 1.94, "O140–Hf158": 2.46, "O148–Hf159": 2.25}, "broken_bonds_angstrom": {"N99–Hf131": 4.07, "Ti120–O139": 4.47, "O121–Hf131": 4.94, "O127–Hf131": 4.49, "Hf135–O139": 3.57, "O148–Hf160": 4.0}, "largest_move_of_a_host_atom_angstrom": {"within 5 Å": 2.67, "beyond": 0.62}, "near_atoms_angstrom": {"O289": [0.0, 0.0, 0.0], "Hf131": [-1.77, 0.54, 0.81], "Ti120": [-0.13, 0.14, -2.06], "Hf135": [2.01, -0.26, 0.55], "O139": [-0.68, 1.42, 2.19], "O127": [1.61, -2.29, -0.07], "N117": [1.91, -0.27, -2.04], "O124": [2.25, 1.74, -0.12], "N99": [-0.46, -1.95, -2.14], "N109": [-2.18, 0.57, -2.01], "O143": [-2.66, -1.43, -0.01], "N108": [0.15, 2.26, -2.11], "O148": [-1.92, -0.96, 2.38], "O152": [2.14, 0.99, 2.31], "O123": [-2.16, 2.65, 0.11], "Ti110": [1.62, -2.31, -2.11], "Ti119": [2.22, 1.76, -2.14]}}}, "other_minima_without_the_electronic_search": {"r²SCAN": [{"eV_higher": 0.11, "bonded_to": "two Hf and one Ti"}, {"eV_higher": 0.55, "bonded_to": "three Hf and one Ti"}, {"eV_higher": 1.02, "bonded_to": "three Hf and one Ti"}]}, "electrons": {"HSE06": {"oxide_edges_nearest_the_defect_in_the_clean_stack_eV": {"valence": -4.67}, "those_edges_as_the_layer_of_defects_shifts_them_eV": {"valence": -4.34, "conduction": 1.34}, "peaks_that_it_adds_in_that_gap": "none found", "bader_electrons_gained_by_the_electrode": -0.91, "bader_charges": {"O289": -1.36, "Hf131": 2.73, "Ti120": 2.0, "Hf135": 2.79}, "their_changes_from_the_clean_stack": {"Hf131": 0.18, "Ti120": 0.06, "Hf135": 0.03}, "spin_on_the_near_atoms_muB": 0.0, "shift_of_the_oxide's_bands_eV_by_distance_from_that_interface": {"5 Å": 0.38, "8 Å": 0.47, "11 Å": 0.35, "14 Å": 0.25, "17 Å": 0.16}}, "LAK": {"oxide_edges_nearest_the_defect_in_the_clean_stack_eV": {"valence": -3.98}, "those_edges_as_the_layer_of_defects_shifts_them_eV": {"valence": -3.67, "conduction": 1.13}, "peaks_that_it_adds_in_that_gap": "none found", "bader_electrons_gained_by_the_electrode": -0.93, "bader_charges": {"O289": -1.35, "Hf131": 2.73, "Ti120": 2.01, "Hf135": 2.79}, "their_changes_from_the_clean_stack": {"Hf131": 0.16, "Ti120": 0.05, "Hf135": 0.03}, "spin_on_the_near_atoms_muB": 0.0, "shift_of_the_oxide's_bands_eV_by_distance_from_that_interface": {"5 Å": 0.34, "8 Å": 0.45, "11 Å": 0.33, "14 Å": 0.24, "17 Å": 0.15}}, "r²SCAN": {"oxide_edges_nearest_the_defect_in_the_clean_stack_eV": {"valence": -3.81}, "those_edges_as_the_layer_of_defects_shifts_them_eV": {"valence": -3.52, "conduction": 1.06}, "peaks_that_it_adds_in_that_gap": "none found", "bader_electrons_gained_by_the_electrode": -0.88, "bader_charges": {"O289": -1.33, "Hf131": 2.69, "Ti120": 1.94, "Hf135": 2.74}, "their_changes_from_the_clean_stack": {"Hf131": 0.17, "Ti120": 0.05, "Hf135": 0.03}, "spin_on_the_near_atoms_muB": 0.0, "shift_of_the_oxide's_bands_eV_by_distance_from_that_interface": {"5 Å": 0.32, "8 Å": 0.43, "11 Å": 0.31, "14 Å": 0.22, "17 Å": 0.14}}, "PBEsol": {"oxide_edges_nearest_the_defect_in_the_clean_stack_eV": {"valence": -3.33}, "those_edges_as_the_layer_of_defects_shifts_them_eV": {"valence": -3.08, "conduction": 0.9}, "peaks_that_it_adds_in_that_gap": "none found", "bader_electrons_gained_by_the_electrode": -0.8, "bader_charges": {"O289": -1.27, "Hf131": 2.57, "Ti120": 1.84, "Hf135": 2.63}, "their_changes_from_the_clean_stack": {"Hf131": 0.17, "Ti120": 0.05, "Hf135": 0.03}, "spin_on_the_near_atoms_muB": 0.0, "shift_of_the_oxide's_bands_eV_by_distance_from_that_interface": {"5 Å": 0.26, "8 Å": 0.38, "11 Å": 0.27, "14 Å": 0.19, "17 Å": 0.12}}}, "run_times": ["survey of an interstitial's places with the learned potential PET-MAD (289 atoms): 192 s on 16 vCPUs (AMD EPYC).", "search of the defect's forms with the learned potential PET-MAD (289 atoms): 375 s on 16 vCPUs (AMD EPYC).", "relaxation with r²SCAN, 8 runs (288 to 289 atoms): 193 to 729 s each on 16 vCPUs (AMD EPYC).", "single point with r²SCAN, 4 runs (288 to 289 atoms): 343 to 949 s each on 32 vCPUs (AMD EPYC).", "relaxations with a learned potential, and not DFT (289 atoms): 14 s on one shared H100.", "single point with HSE06, 2 runs (288 to 289 atoms): 215 to 242 s each on one H200.", "single point with LAK, 2 runs (288 to 289 atoms): 1,003 to 1,077 s each on 32 vCPUs (AMD EPYC, Intel Xeon).", "single point with PBEsol, 2 runs (288 to 289 atoms): 452 to 691 s each on 32 vCPUs (AMD EPYC)."]}